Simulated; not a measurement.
{"material": "amorphous Si₆₇B₃₃ oxynitride with 38% N", "nominal_atomic_percent": {"B": 12.98, "N": 23.05, "O": 37.61, "Si": 26.36}, "how_its_cells_were_made": "The learned potential PET-MAD-S 1.6 cooled 6 melts of about 100 atoms (starting temperature 3900 to 4400 K) at 110 to 120 K/ps, with its pressure corrected to DFT's, to 45% of their starting temperature, and then to 300 K in a few ps. VASP, in r²SCAN+rVV10 without spin, then relaxed each glass's atoms and volume at 0 K. Springs kept the hot anions from pairing. So fast a quench leaves more disorder than a real glass has, and the composition may really crystallise or unmix.", "caution": "Some of these results are doubtful; see the notes after them.", "cell": "Number 2 of 6. One cell's values scatter about the glass's.", "atoms_in_the_cell": {"B": 13, "N": 23, "O": 37, "Si": 26}, "structure": {"method": "A learned potential's quench, last relaxed in r²SCAN+rVV10 by our DFT code.", "cubic_cell_side_angstrom": 10.642, "positions_angstrom": {"B": [[2.36, 4.76, 6.33], [8.59, 1.96, 6.58], [6.47, 2.8, 3.05], [0.39, 8.1, 9.69], [6.47, 2.51, 5.72], [9.8, 4.72, 8.51], [9.68, 0.44, 6.97], [8.31, 8.72, 3.97], [0.31, 9.99, 2.79], [9.15, 0.3, 4.49], [8.78, 9.04, 10.11], [0.01, 1.55, 2.79], [5.47, 8.69, 7.04]], "N": [[10.04, 0.34, 3.34], [5.81, 6.97, 1.5], [2.22, 10.27, 10.04], [10.0, 5.09, 3.5], [7.13, 5.42, 2.95], [10.13, 9.26, 9.87], [8.75, 7.6, 3.56], [3.68, 5.34, 6.1], [7.54, 8.77, 10.31], [10.41, 3.39, 8.52], [8.84, 5.94, 0.85], [7.99, 9.95, 4.5], [1.52, 3.92, 3.42], [5.29, 2.87, 6.74], [7.79, 3.1, 6.24], [9.35, 1.06, 5.69], [2.58, 9.83, 7.13], [6.66, 2.52, 1.79], [8.93, 1.28, 7.88], [3.61, 5.59, 0.14], [6.42, 4.69, 0.1], [0.75, 4.75, 0.9], [5.27, 9.53, 5.88]], "O": [[4.68, 7.56, 7.03], [0.79, 8.04, 5.91], [4.04, 5.98, 2.85], [4.8, 9.33, 10.22], [8.38, 2.77, 10.24], [2.97, 3.23, 1.29], [0.6, 7.31, 0.12], [1.07, 8.01, 8.5], [3.14, 8.08, 5.06], [5.6, 0.07, 3.52], [1.53, 1.45, 8.17], [4.07, 1.15, 8.47], [10.41, 5.71, 9.19], [6.61, 1.11, 5.8], [8.63, 5.03, 7.91], [9.95, 2.64, 2.36], [6.19, 2.97, 4.31], [3.69, 10.59, 1.73], [6.22, 9.02, 8.08], [1.06, 9.18, 3.58], [3.2, 8.11, 1.21], [2.29, 3.61, 9.56], [4.71, 4.34, 8.62], [1.51, 6.63, 3.71], [5.97, 2.27, 9.67], [2.28, 3.64, 7.08], [10.48, 10.03, 7.23], [1.18, 5.25, 5.84], [1.38, 1.51, 2.61], [3.18, 10.55, 4.46], [10.48, 1.24, 10.26], [3.79, 2.06, 3.37], [8.41, 5.72, 5.41], [6.31, 5.34, 6.73], [5.58, 6.88, 9.44], [5.52, 6.95, 4.6], [0.6, 9.99, 1.47]], "Si": [[4.27, 6.88, 5.62], [1.41, 3.07, 8.34], [5.08, 2.4, 8.36], [1.04, 8.97, 7.2], [7.24, 5.82, 1.19], [0.08, 4.08, 2.34], [1.5, 7.99, 4.48], [9.48, 2.12, 9.26], [3.47, 9.56, 0.48], [4.07, 6.73, 1.35], [6.39, 10.46, 4.93], [3.58, 9.68, 5.73], [4.08, 0.48, 3.2], [2.66, 0.34, 8.49], [0.53, 10.46, 10.57], [4.96, 4.51, 6.94], [10.33, 5.93, 0.18], [2.36, 4.39, 0.33], [6.88, 3.03, 0.21], [5.11, 5.39, 9.92], [0.89, 5.22, 4.24], [2.48, 2.73, 2.73], [7.85, 4.75, 6.54], [5.68, 6.3, 3.1], [8.56, 5.94, 3.79], [6.06, 8.45, 9.63]]}}, "density": {"method": "The volume that VASP's r²SCAN+rVV10 gave after the learned potential's quench.", "known_error": "It was 4% from the measured density (root mean square) in 45 oxide glasses and dense films.", "g_per_cm3": 2.46}, "thermal_conductivity": {"method": "Calculated by the harmonic theory of Allen and Feldman, in r²SCAN+rVV10 without spin, by our plane-wave PAW DFT code. That relaxed the cell's atoms again at its volume, to 0.003 eV/Å, and found its force constants by perturbation theory, at 500 eV and Γ. They were interpolated to 4×4×4 wavevectors, with the long-ranged forces of the Born charges. A mode's diffusivity sums its couplings to the others by the heat flux, and we gave that sum's delta function a Gaussian's standard deviation of 1.8 meV, which is four spacings of the lower half of the modes. The modes have Bose–Einstein statistics, and the structure is frozen at every temperature. Anharmonicity, the long free paths of sound waves, any electrons' heat and a film's interfaces are left out.", "known_error": "It usually reads low, and it failed its check on films. For about 55 bulk oxide glasses at room temperature, it gave a median 0.8 of the measured value, and 0.65 to 1.1 for eight in ten. About a quarter of those were measured as diffusivities, which we multiplied by our own heat capacities. For 19 oxide and nitride films the median was 0.8 too, but that range was 0.5 to 1.6, and it predicted the changes between one laboratory's films no better than assuming none. In–Zn and In–Ga–Zn oxides read 0.45 to 0.75, and no oxide of Hf or Zr could be checked. Other temperatures are nearly unchecked, and the cold values can be much lower still, as Si₃N₄'s was at 100 K.", "at_300_k_w_per_m_k": 1.04, "along_x_y_and_z_at_300_k_w_per_m_k": [0.991, 1.01, 1.12], "by_temperature_w_per_m_k": {"100 K": 0.442, "150 K": 0.662, "200 K": 0.826, "250 K": 0.949, "300 K": 1.04, "400 K": 1.17, "500 K": 1.26, "600 K": 1.31}}, "dielectric_response": {"method": "Perturbation theory in r²SCAN+rVV10 by our DFT code, on a shifted 2×2×2 mesh, with the ions' part from the harmonic modes at Γ. One soft mode can dominate that part in a cell.", "known_error": "These weren't themselves checked against measurements. In 356 oxide cells both constants were a median 2% above those of a method in VASP, whose static constant erred by about 25% against measured oxides. That one was 1.6 to 1.8 times too high for five of nine films with much La or Zr, and only 0.4 to 0.6 of the four highest measured constants, those of Nb₂O₅, SrTa₂O₆, LaLuO₃ and a bismuth borate.", "electronic_dielectric_constant": 2.84, "static_dielectric_constant": 5.43, "mean_born_charges_e": {"B": 2.13, "N": -2.07, "O": -1.79, "Si": 3.32}}, "notes_on_the_results": {"caution": ["In this cell, as last relaxed in r²SCAN+rVV10 by our DFT code, boron has only two neighbours within 2 Å at 3 of 13 sites. The learned potential's fast quench often leaves such atoms, which a real glass needn't have. In r²SCAN+rVV10, cells with them typically have a harmonic mode at 1,800 to 2,100 cm⁻¹, which cells without them lack."]}, "run_times": ["r²SCAN+rVV10 relaxation, perturbation theory with a field and Allen–Feldman sums in our DFT code (99 atoms): 383 s on 16 vCPUs (AMD EPYC)."]}